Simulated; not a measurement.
{"formula": "NpBr3", "space_group": "Cmcm", "property": "relaxed structure and formation energy", "method": {"name": "r²SCAN+rVV10", "program": "dft", "known_error": "On compounds of Pa to Cm in our tests, with or without rVV10, it missed over 50 measured formation enthalpies by 0.07 to 0.08 eV per atom and 147 volumes by 2.2% on average."}, "notes": ["The values with spin–orbit coupling rest on a further run, with no atom moved and the spins started along c. All the others leave it out. With Pa to Cm we haven't tested the coupling's effect on the formation energy against measurement, and it can differ much between functionals and between programs.", "The hull is built from a list of measured and predicted phases of these elements, in the same method. Most of those were relaxed by a learned potential and then loosely by DFT, which in a few left the potential's cell as it was.", "In our tests the cohesive energies of Th to Cm missed by up to 1 eV per atom.", "A label such as Br1 counts that element's sites, in the structure's order.", "A partly filled 5f shell has several states in r²SCAN, and a calculation can end in one that is up to 0.1 eV per atom above the lowest, with another gap and another ranking of the magnetic orders.", "The moments on neptunium are the spins alone, without the orbital moment, which opposes the spin and is usually as large or larger. The real moments on neptunium, and their order, may be quite different, or they may vanish.", "Neptunium has no stable isotope, so this crystal is radioactive.", "Its gap is called direct or indirect in the zone of the magnetic cell, which is twice as large as the crystal's primitive cell and folds its bands. r²SCAN puts the filled 5f levels of neptunium too high and the empty ones too low, so the real gap may be much wider than r²SCAN's, as it was by 1.5 to 2 eV in our tests of three dioxides.", "With spin–orbit coupling a gap in r²SCAN+rVV10 is usually too narrow, so it needn't be nearer the real one than the gap without.", "r²SCAN+rVV10 can choose the wrong magnetic order, or give one to a crystal that really has none."], "values": {"formation_energy_eV_per_atom": -1.944, "energy_above_hull_meV_per_atom": 8, "cohesive_energy_eV_per_atom": 4.28, "band_gap_eV": 1.73, "gap_is_direct": false, "least_direct_gap_eV": 1.75, "density_g_per_cm3": 6.64, "volume_Å3_per_atom": 29.81, "magnetic_order": "antiferromagnetic", "kind_of_order_is_decided_in_this_method": true, "net_moment_μB_per_formula_unit": 0.0, "formation_energy_with_spin_orbit_eV_per_atom": -1.881, "band_gap_with_spin_orbit_eV": 1.52, "dimensions_of_bonding": 2, "is_polar": false, "nearest_neighbours_Å": {"Np–Br": 2.91}, "neighbours": {"Np": "8 Br (2 at 2.91, 4 at 3.03 and 2 at 3.13 Å)", "Br1": "2 Np at 2.91 Å (90° apart)", "Br2": "3 Np (2 at 3.03 and 1 at 3.13 Å)"}, "lowest_mixture_of_other_formulas": [{"formula": "Np2Br5", "space_group": "P2_1/m", "share_of_atoms": 0.583, "formation_energy_eV_per_atom": -1.85, "structure_is_by_analogy": true}, {"formula": "NpBr4", "space_group": "I4_1/a", "share_of_atoms": 0.417, "formation_energy_eV_per_atom": -1.599, "structure_is_by_analogy": true}], "energy_above_that_mixture_meV_per_atom": -199}, "measured": ["Measured: density 6.62 g/cm³ (β, PuBr3 type).", "Measured on NpBr3 (phase not stated): formation enthalpy -174 kcal/mol (298 K).", "Measured on NpBr3 (hexagonal, P63/m): formation enthalpy -725 kJ/mol (298 K).", "Measured on NpBr3 (P63/m): volume 29.73 Å³/atom (diffraction)."], "structure": {"cell": {"a": 4.128, "b": 12.625, "c": 9.15}, "sites": [["Np", "4c", 0, 0.2415, 0.25], ["Br", "4c", 0, 0.5786, 0.25], ["Br", "8f", 0, 0.1449, 0.565]], "relaxed_in": "r²SCAN+rVV10", "before_relaxation": {"source": "a calculated one from the Materials Project", "space_group": "Cmcm", "cell": {"a": 4.14, "b": 13.252, "c": 9.204}, "sites": [["Np", "4c", 0, 0.2399, 0.25], ["Br", "4c", 0, 0.5855, 0.25], ["Br", "8f", 0, 0.15, 0.5664]]}}, "notes_on_the_results": {"notes": ["DFT reaches this structure both by itself and after a learned potential has taken the relaxation's first steps. No distortion of lower symmetry was looked for, except any that an order of spins or orbitals brings, so the crystal may be unstable against one.", "Through its 8 Br, Np shares faces with 2 Np, and edges with 4 Np.", "The strongest bonds, judged by their lengths, form layers, and the shortest contact between those is Br–Br at 3.85 Å.", "The formation energy is relative to α-Np and solid Br₂.", "The crystal lies 8 meV per atom above another structure of this formula, a measured one (COD 1536873) in space group P6_3/m. That structure has a formation energy of −1.952 eV per atom and 29.8 Å³ per atom, and is listed with 8 atoms in its primitive cell. On its own mesh of k-points, that structure's gap is 1.7 eV in r²SCAN+rVV10 (a full calculation may find another magnetic order, and a gap that differs by about 1 eV).", "In its magnetic order, a distortion shifts atoms by up to 0.02 Å, which is averaged out in the structure that is given. Before that averaging, Np has 8 Br at 2.91 to 3.15 Å."]}, "run_times": {"relaxation_and_ground_state": ["r²SCAN+rVV10 single point, 7 runs (spin-polarised): from 31 s (8 atoms, 48 k-points, light settings) to 50 s (8 atoms, 40 k-points) on 4 vCPUs (AMD EPYC), summing to 4.8 min.", "r²SCAN+rVV10 single point, 3 runs (16 atoms, 24 k-points, spin-polarised, light settings): 18 to 21 s each on 16 vCPUs (AMD EPYC), summing to 60 s.", "r²SCAN+rVV10 relaxation, 7 runs (spin-polarised): from 28 s (8 atoms, 48 k-points, 2 steps) to 3.0 min (16 atoms, 24 k-points, 8 steps) on 16 vCPUs (AMD EPYC), summing to 8.9 min.", "r²SCAN+rVV10 single point with band energies, 3 runs (16 atoms, spin-polarised): from 48 s (15 k-points, bands at 11 k-points) to 88 s (80 k-points, bands at 47 k-points) on 16 vCPUs (AMD EPYC), summing to 3.3 min.", "r²SCAN+rVV10+SOC single point with band energies, 2 runs (16 atoms, 15 k-points): 3.6 min (bands at 11 k-points) and 14 min (with a search for the band edges over many further k-points) on 16 vCPUs (AMD EPYC).", "Together these used 8.4 vCPU-hours."]}}